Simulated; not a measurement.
{"step": "SiN(C(CH3)(NCH(CH3)2))(CH(CH3)2)* → iPr-amd* + Si*", "abbreviations": {"iPr-amd": "N,N'-diisopropylacetamidinate, C8H17N2"}, "face": "Co(0001)", "about": "Part of a network of reactions for the thermal atomic layer deposition of Co on itself. The slab was cut from the crystal at rev-vdW-DF2's lattice (a = 2.478, c = 4.003 Å), and is 6.0 Å thick, with its lowest 50% of atoms held. It's a magnet in rev-vdW-DF2, with up to 1.7 μB on an atom, and the learned potentials that proposed its structures take no spin. In rev-vdW-DF2's tests of this slab with Cl, CO and an adatom, a finer k-mesh than the energies' moved an energy of adsorption by up to 0.02 eV (1.2%), a wider cell (where the site was the same) by 0.01 eV (0.7%), and more held layers by 0.02 eV (0.9%), where the percentages are of those energies' mean size. r²SCAN+rVV10 makes the clean slab a stronger magnet than rev-vdW-DF2 does (1.80 μB an atom against 1.67), and can stand apart on it: counted from CH₄ and H₂, it puts a C atom 0.67 eV higher, against at most 0.13 on the pure metals without spin.", "method": "Plane-wave PAW DFT in our DFT code. rev-vdW-DF2 made the structures and vibrations, from starts that learned potentials proposed, and r²SCAN+rVV10, optB88-vdW and RPBE are single points on those structures. optB88-vdW is close kin to rev-vdW-DF2, so their agreement shows little, and RPBE has no dispersion, so it binds large fragments too weakly. A star marks what is adsorbed. Each fragment is alone in its cell on a clean face, where a film that grows is crowded and rough. Energies are electronic, with no zero-point energy unless they say so. The slab is Co100, with its lowest 50 atoms held, in a cell of 1.33 nm² by 25 Å, with a dipole correction. Its k-mesh is 2×2 shifted for structures and 2×2 shifted for energies, which are extrapolated from a Gaussian smearing of 0.2 eV. Each energy had a search for lower electronic states. rev-vdW-DF2's also tested for a magnet, and the other methods have spin only where it found one. Wavenumbers are with the slab held still, so by the reduced mass the stretch of a bond to one of its atoms is too low, by up to about half where that atom is much the lighter. Reactants and products are each at their lowest found, and apart, from runs that aren't among those timed here. Atoms count as bonded within 1.22 times the sum of their covalent radii plus 0.1 Å, and hollows of different stacking aren't told apart.", "search": "The learned potential PET-MAD began 18 scans and 40 guesses with the bonds half made, and refined the lowest, which it also tried at 24 other places. Another learned potential climbed from 32 copies of the lowest tops. A second search began from a low pose of SiN(C(CH3)(NCH(CH3)2))(CH(CH3)2)* that DFT had relaxed. DFT tried 4 of the lowest paths, and a lower one may exist. Moves between sites and conformers are taken to be faster than the step. One calculator jumped between all these structures, which is the likely cause of any warning on its trajectory's energy.", "known_errors": ["Against 15 barriers of small molecules on Ru, Rh, Ir and NiAl, derived from measurements (three are those of functionals that match molecular beams, one of them RPBE), the mean absolute error was 0.41 eV (46% of the mean size) in rev-vdW-DF2, 0.50 (55%) in r²SCAN+rVV10, 0.35 (39%) in optB88-vdW and 0.16 (18%) in RPBE. On average rev-vdW-DF2 put the 7 from the gas 0.56 eV (77%) too low, the 5 splittings on the surface 0.29 eV (31%) too low and the 3 recombinations 0.28 eV (22%) too high. In rev-vdW-DF2, 29 differences between them of over 0.2 eV (0.87 on average) were 58% off, and 86% had the right sign. So rev-vdW-DF2 missed our pass mark (0.2 eV and 25%, with differences under 50% off and 85% right in sign). RPBE met it. Trends between faces are barely tested. No measured case had a halogen, a precursor or a large ligand, or was on Mo or a silicide.", "A random 162 steps were searched again on PET-MAD alone, about three times as hard and from another seed. In rev-vdW-DF2 its top was over 0.1 eV lower (about 14% of a typical barrier) in 24, and that much higher in 11. Only 10 of the lower ones were converged saddles that lead to the products, and those were at most 0.5 eV lower.", "As a test of the program alone, VASP made r²SCAN+rVV10 single points on the same structures for 1099 steps of smaller fragments without spin. Its barriers differed from our DFT code's by a mean 0.004 eV (0.6% of their mean size), and by at most 0.03."], "outcome": "The top is a saddle that was converged on DFT's forces, with a negative curvature along its mode. DFT relaxations from its two sides gave the structures before and after it. Those could stop at 0.05 eV/Å, so either may be a shelf and no true minimum.", "top_above_the_reactants_eV": {"rev-vdW-DF2": 0.54, "r²SCAN+rVV10": 0.82, "optB88-vdW": 0.57, "RPBE": 1.27, "range": "0.73 eV, 91% of their mean size (0.28 eV without RPBE)"}, "reaction_energy_eV": {"rev-vdW-DF2": 0.1, "r²SCAN+rVV10": 0.34, "optB88-vdW": 0.15, "RPBE": 0.81, "range": "0.71 eV, 203% of their mean size (0.24 eV without RPBE)", "signs": "agree"}, "rates": {"about": "By transition-state theory, at kT/h over the highest in free energy of the top and the two sides, with no tunnelling, diffusion or count of equivalent paths. Where two fragments meet, a constant is per site, and is to be multiplied by both coverages. The adsorbate's atoms vibrate harmonically on a rigid slab, with imaginary modes and those under 50 cm⁻¹ raised to that, which understates the entropy of what is loosely bound.", "°C": [200, 300, 400], "forward": {"rev-vdW-DF2_zero_point_change_to_the_top_eV": -0.07, "rev-vdW-DF2_prefactor_over_the_top_at_300_°C_per_s": "1.6e+12", "log10_rate_constant_per_s": {"rev-vdW-DF2": [7.2, 8.1, 8.7], "r²SCAN+rVV10": [4.2, 5.6, 6.6], "optB88-vdW": [6.9, 7.8, 8.5], "RPBE": [-0.5, 1.7, 3.3], "range": [7.7, 6.4, 5.4], "range_without_RPBE": [3.0, 2.5, 2.1]}}, "backward": {"rev-vdW-DF2_zero_point_change_to_the_top_eV": -0.02, "rev-vdW-DF2_prefactor_over_the_top_at_300_°C_per_s": "2.1e+12", "log10_rate_constant_per_s": {"rev-vdW-DF2": [7.8, 8.6, 9.2], "r²SCAN+rVV10": [7.3, 8.2, 8.8], "optB88-vdW": [8.0, 8.8, 9.3], "RPBE": [7.6, 8.4, 9.0], "range": [0.7, 0.6, 0.5], "range_without_RPBE": [0.7, 0.6, 0.5]}}}, "in_rev-vdW-DF2": {"apart": {"SiN(C(CH3)(NCH(CH3)2))(CH(CH3)2)*": "N to 1 Co; Si to 4 Co", "iPr-amd*": "N to 2 Co; H to 1 Co; N to 1 Co", "Si*": "Si to 3 Co"}, "along_the_path": {"before": {"eV_against_the_top_on_the_structures_mesh": -0.19, "parting_N17–Si18_Å": 1.88, "bonded": "N to 1 Co; Si to 3 Co"}, "top": {"eV_against_the_top_on_the_structures_mesh": 0.0, "parting_N17–Si18_Å": 2.56, "bonded": "N to 1 Co (×2); Si to 4 Co"}, "after": {"eV_against_the_top_on_the_structures_mesh": -0.15, "parting_N17–Si18_Å": 3.37, "bonded": "N to 1 Co (×2); Si to 3 Co"}}, "at_the_top": {"bonds_to_the_slab_Å": {"N6–Co(s)": [1.98], "N17–Co(s)": [2.04], "Si18–Co(s)": [2.21, 2.21, 2.57, 2.77]}, "own_bonds_Å": {"C1–C5": 1.51, "C5–N6": 1.33, "N6–C7": 1.49, "C7–C9": 1.53, "C7–C13": 1.53, "C5–N17": 1.37, "N17–C19": 1.49, "C19–C21": 1.52, "C19–C25": 1.53}, "bader_charge_e": -0.05, "bader_charges_e": {"C1": 0.02, "C5": 0.97, "N6": -1.1, "C7": 0.33, "C9": 0.02, "C13": 0.02, "N17": -1.07, "Si18": 0.41, "C19": 0.33, "C21": -0.0, "C25": 0.01}, "work_function_eV": {"clean": 5.22, "with_it": 3.92}, "d_band_centre_of_the_bonded_atoms_when_clean_eV": -1.39, "moment_of_the_cell_μB": {"clean": 165.6, "with_it": 163.7}, "largest_move_of_a_slab_atom_Å": 0.28, "wavenumbers_cm-1": "127i 61 62 75 86 104 120 151 156 167 171 176 211 213 224 242 288 314 334 342 348 388 416 437 472 492 495 574 678 767 799 861 873 887 898 928 930 983 1002 1011 1069 1103 1111 1114 1149 1158 1216 1272 1276 1290 1316 1337 1347 1349 1355 1370 1390 1405 1414 1416 1423 1427 1432 1443 1444 1466 1478 2649 2709 2832 2926 2928 2952 2954 2958 2978 2989 2990 3005 3009 3017 3018 3020 3149", "structure_Å": "C1 0.00 0.00 4.39; H2 -0.43 -0.92 4.80; H3 1.01 0.12 4.81; H4 -0.60 0.83 4.74; C5 0.04 -0.09 2.88; N6 -0.57 0.82 2.12; C7 -1.33 1.95 2.72; H8 -1.70 2.52 1.83; C9 -0.46 2.99 3.45; H10 -0.12 2.68 4.44; H11 -1.04 3.91 3.56; H12 0.42 3.23 2.83; C13 -2.63 1.55 3.42; H14 -3.25 2.44 3.57; H15 -3.19 0.85 2.78; H16 -2.49 1.07 4.40; N17 0.65 -1.16 2.30; Si18 -1.40 -2.58 1.74; C19 1.60 -1.89 3.19; H20 1.18 -1.89 4.20; C21 1.79 -3.36 2.86; H22 2.39 -3.84 3.66; H23 0.85 -3.91 2.76; H24 2.40 -3.51 1.94; C25 2.95 -1.17 3.24; H26 3.47 -1.25 2.26; H27 2.84 -0.10 3.45; H28 3.61 -1.62 4.00; Co(s) -0.59 0.77 0.14; Co(s) 0.64 -1.41 0.28; Co(s) -3.07 -3.54 0.03; Co(s) -0.56 -3.60 -0.03; Co(s) -1.89 -1.34 -0.03"}}, "notes": ["Whatever has over nine atoms other than H is in a wider cell than the rest. Each energy is taken against its own cell's clean slab."], "doubts": ["Some of these results are doubtful; see the notes after them."], "notes_on_the_results": {"doubts": ["SiN(C(CH3)(NCH(CH3)2))(CH(CH3)2)* changes the cell's moment by -1.9 μB in rev-vdW-DF2, but by +0.8 in r²SCAN+rVV10, so their magnetic states may differ.", "The top changes the cell's moment by -1.9 μB in rev-vdW-DF2, but by +0.2 in r²SCAN+rVV10, so their magnetic states may differ."]}, "run_times": ["a search for a fragment's poses with the learned potential PET-MAD (128 atoms): 1,567 s on 16 vCPUs (Intel Xeon).", "a search for a step's saddles with the learned potential PET-MAD, 2 runs (128 atoms): 987 to 3,453 s each on 16 vCPUs (Intel Xeon).", "rev-vdW-DF2 search for a saddle and its ends in our DFT code, with the learned potential PET-MAD choosing the steps, 3 runs (128 atoms): 1,361 to 4,656 s each on 16 vCPUs (AMD EPYC, Intel Xeon).", "rev-vdW-DF2 relaxation of a slab in our DFT code (100 atoms): 225 s on 16 vCPUs (AMD EPYC).", "rev-vdW-DF2 single point on a slab in our DFT code, with a search for lower electronic states, 3 runs (100 to 128 atoms): 552 to 1,186 s each on 16 vCPUs (Intel Xeon).", "r²SCAN+rVV10 single point on a slab in our DFT code, with a search for lower electronic states, 2 runs (100 to 128 atoms): 836 to 1,826 s each on 16 vCPUs (Intel Xeon).", "optB88-vdW single point on a slab in our DFT code, with a search for lower electronic states, 2 runs (100 to 128 atoms): 289 to 791 s each on 16 vCPUs (AMD EPYC, Intel Xeon).", "RPBE single point on a slab in our DFT code, with a search for lower electronic states, 2 runs (100 to 128 atoms): 297 to 407 s each on 16 vCPUs (AMD EPYC).", "searches for saddles and their ends with a learned potential, and not DFT (128 atoms): 25 s on one shared H100.", "rev-vdW-DF2 force constants of an adsorbate by finite differences in our DFT code, 5 runs (128 atoms): 1,855 to 4,706 s each on 16 vCPUs (AMD EPYC, Intel Xeon)."]}